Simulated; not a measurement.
{"formula": "Al2S3", "space_group": "R-3c", "property": "Bader charges", "method": {"name": "r²SCAN, with Bader's analysis of the density", "program": "our DFT code", "known_error": "In our tests on over 100 crystals, our DFT code's and VASP's mean charges of an element differed by 0.01 e in the median, and by about 0.3 e at most, in perchlorates, where our DFT code's match a calculation with all the electrons."}, "notes": ["A Bader charge is not an oxidation state: in a salt it's usually smaller, and in an alloy it also counts how the atoms share the space.", "Our own script averages the atoms' charges, and gives any maximum of the density on a bond between two like atoms of a non-metal or metalloid to those atoms.", "The remaining notes are on the crystal's structure and ground state.", "A real form can lie above another if it is made at high pressure or temperature. DFT can also misrank two forms, as r²SCAN puts rutile above anatase, and hcp Co above bcc.", "The gap in r²SCAN is typically 20 to 30% too narrow, by our tests."], "caution": "The crystal's structure or ground state is in some doubt; see the notes after the results.", "values": {"mean_charges_e": {"Al": 2.37, "S": -1.58}, "mean_basin_volumes_Å3": {"Al": 4.7, "S": 25.6}}, "structure": {"cell": {"a": 6.04, "c": 16.372}, "sites": [["Al", "12c", 0, 0, 0.1514], ["S", "18e", 0.3066, 0, 0.25]], "relaxed_in": "r²SCAN", "starting_structure": "a calculated one from the Materials Project"}, "ground_state": {"method": "r²SCAN", "program": "our DFT code", "energy_above_hull_meV_per_atom": 38, "magnetic_order": "none"}, "notes_on_the_results": {"notes": ["The remaining notes are on the crystal's structure and ground state.", "The crystal lies 38 meV per atom above another structure of this formula, one from the Materials Project in space group I4_1/amd."]}, "run_times": {"this_property": ["Our DFT code, r²SCAN single point with Bader charges (10 atoms, 6×6×6 k-mesh): 13 s on 4 vCPUs (AMD EPYC)."]}}